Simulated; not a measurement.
{"formula": "Ba2MgBiSb", "space_group": "Cmc2_1", "property": "point defect", "of": {"defect": "Sb vacancy"}, "method": {"name": "HSE06 supercell at one k-point, with the atoms held where r²SCAN+rVV10 left them after a search in PBEsol, and corrected for its size", "program": "VASP 6.6.1, with our DFT code for the band gap and the permittivities, and pydefect 0.10.1 for the correction", "known_error": "Seven anion vacancies' levels were 0.5 eV from measured ones on average."}, "notes": ["Charges from +3 to +1 were calculated, in a supercell of 50 atoms whose images lie 12.8 Å apart. There, at one mean-value k-point, away from Γ, VASP relaxed six defect structures with PBEsol, and then, with r²SCAN+rVV10, the best at each charge that the defect held. A relaxation stops, often at its first step in the second functional, once it is predicted to gain under 4 meV more in the first or 8 meV in the second, and that gain is counted. One that runs out of steps may have up to 50 meV left. The size correction (after Kumagai and Oba) uses a static permittivity of 15.3 to 15.9 by axis.", "A shallow level's depth isn't the hybrid's own, since the model takes its mass and permittivity from the study in r²SCAN.", "The remaining notes are on the crystal's structure and ground state.", "The ground state's two gaps alone don't show whether spin–orbit coupling has inverted the bands.", "Without spin–orbit coupling, the gap in r²SCAN+rVV10 of a compound of Pb, Bi or Po can be far wider than the real one, as it is in PbTe and Bi₂Te₃.", "With spin–orbit coupling a gap in r²SCAN+rVV10 is usually too narrow, unless the bands are inverted, so it needn't be nearer the real one than the gap without."], "caution": "Some of these results are doubtful; see the notes after them.", "structure": {"cell": {"a": 4.957, "b": 18.597, "c": 8.423}, "sites": [["Ba", "4a", 0, 0.033, 0], ["Ba", "4a", 0, 0.2022, 0.3171], ["Mg", "4a", 0, 0.4085, 0.145], ["Bi", "4a", 0, 0.1693, 0.7258], ["Sb", "4a", 0, 0.44, 0.7946]], "relaxed_in": "r²SCAN+rVV10", "starting_structure": "a calculated one from the Open Quantum Materials Database"}, "values": {"host_band_gap_eV": 1.19, "stable_charges": [3, 2, 1, 0], "further_charges_may_be_stable": true, "transition_levels": [{"charges": "+3/+2", "above_valence_band_eV": 0.02, "below_conduction_band_eV": 1.18}, {"charges": "+2/+1", "above_valence_band_eV": 0.57, "below_conduction_band_eV": 0.62}, {"charges": "+1/0", "above_valence_band_eV": 1.18, "below_conduction_band_eV": 0.02, "kind": "shallow donor"}]}, "ground_state": {"method": "r²SCAN+rVV10", "program": "our DFT code", "energy_above_hull_meV_per_atom": 5, "magnetic_order": "none"}, "notes_on_the_results": {"notes": ["VASP then ran HSE06 on three of the defect's structures and on the perfect cell, with the atoms held. Those are the states that were stable in r²SCAN or might become so, and the hybrid hasn't tested any other charge. The valence-band top is the perfect cell's highest level, moved by r²SCAN's step from its k-point to the true top, and the gap of 1.2 eV is HSE06's by our DFT code. These values leave out spin–orbit coupling, which narrows the ground state's gap by 0.30 eV.", "As the Fermi level rises through the gap, the defect's charge goes from +3 to +2, then +1, then 0. (+3/+2) lies 0.02 eV above the valence-band top and 1.18 eV below the conduction-band bottom. (+2/+1) lies 0.57 eV above the valence-band top and 0.62 eV below the conduction-band bottom. (+1/0) is shallow: no supercell had that charge, and a hydrogen-like model with a calculated band mass of 0.35 free-electron masses binds it by roughly 0.019 eV. No negative state was found to be stable in the gap.", "Counting from the valence-band top, the study from r²SCAN+rVV10's energies, in the same gap, has (+2/+1) at 0.55 eV; (+1/0) shallow, about 0.019 eV from the conduction-band bottom by a hydrogen-like model.", "At a charge of +3, its 2 nearest Mg (at first 3.01 to 3.09 Å away) move about 0.65 Å outwards, and its 6 nearest Ba (at first 3.48 to 3.63 Å away) move by up to 0.2 Å outwards. At a charge of +2, with one unpaired electron and 62% of the atoms' spin on six Ba and one Bi, its 2 nearest Mg (at first 3.01 to 3.09 Å away) move about 0.45 Å outwards, and its 6 nearest Ba (at first 3.48 to 3.63 Å away) move about 0.05 Å outwards. At a charge of +1, its 2 nearest Mg (at first 3.01 to 3.09 Å away) move about 0.15 Å outwards, and its 6 nearest Ba (at first 3.48 to 3.63 Å away) move by under 0.05 Å on average.", "No run was made at a charge of 0, so a deeper state there isn't ruled out. No run was made at a negative charge, since the search stops where PBEsol shows no level of the defect's own for more electrons, so such a state isn't ruled out. That near the valence-band top, and at so high a charge, (+3/+2) may not lie in the gap at all, given the error of the correction for the cell's size. No search was made for a distortion that traps its electron on the host's atoms, and one so light is taken to stay free.", "Another form of this crystal is 1 meV per atom lower, so this one may be unstable to a distortion that this supercell can't hold."]}, "run_times": {"this_property": ["Our DFT code, r²SCAN single point, 2 runs (10 atoms): 15 s (24 k-points) and 37 s (144 k-points) on 4 vCPUs (AMD EPYC).", "Our DFT code, r²SCAN single point with band energies, 2 runs (10 atoms, 24 k-points): 18 s (bands at 9 k-points) and 37 s (bands at 47 k-points) on 4 vCPUs (AMD EPYC).", "Our DFT code, HSE06 single point with band energies (10 atoms, 48 k-points, bands at 2 k-points): 1.8 min on 32 vCPUs (AMD EPYC).", "Our DFT code, r²SCAN single point with band energies (10 atoms, 48 k-points, bands at 4 k-points): 18 s on 4 vCPUs (AMD EPYC).", "Our DFT code, r²SCAN DFPT Γ-point phonons, permittivity and Born charges with their ground state (10 atoms, 60 k-points, 225-point k-mesh for the density and further k-points of its own for the field's response): 2.5 min on 16 vCPUs (AMD EPYC).", "pydefect, finite-size charge corrections, 12 runs: 1 to 4 s each on 4 vCPUs, summing to 29 s.", "Its runs, timed or not, include those on the perfect crystal, and the semilocal search for the defect's structures."]}}